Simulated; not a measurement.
{"film": "amorphous In–Zn oxide (In:Zn = 1:2)", "defect": "one F in place of an O", "series": "F atoms in place of O in amorphous In–Zn oxide (In:Zn = 1:2), from site to site", "method": "Plane-wave PAW DFT in our DFT code, at the one k-point (¼, ¼, ¼) and at the film's own fixed lattice. r²SCAN found the structures, with the middle of a smooth cutoff at 330 eV in the searches and then at 540 eV. HSE06, DD-PBE0 and HISS are single points at those structures, at 510 eV. DD-PBE0 has 1/ε∞ = 0.249 of exact exchange, by the film's calculated ε∞, and HISS is a double range-separated hybrid. An even number of electrons was relaxed without spin, and then tested for a lower magnetic state in r²SCAN, but not in the hybrids. \"HSE06, relaxed\" is no single point, but has each structure converged again in HSE06. At each charge DFT relaxed starting structures about the site. Where a first round of those gave a form of the wanted sort, with an even number of electrons, a learned potential proposed more. The lowest form of that sort was taken, which needn't be the lowest in the cell. Where hops were searched, it then settled, step by step, into any lower minimum that it reaches with its charge kept, either over less than 0.2 eV or, if that minimum is no hop away, by a way no higher than its lowest hop. The film wasn't annealed about it. At +1 it's the ion F⁻ at the chosen O's site, or within 2.5 Å of it. At −1, r²SCAN searched for a form that traps two further electrons on metals, of which one lies within 4.2 Å of that site or of the ion. Where there is none, or the level (+1/−1) lies over the conduction edge, it's a shallow donor as far as this search shows, and any such trap is at most metastable. Its starts had the ion at or beside its site, so that form and level are for an ion that has had no time to diffuse away. Parting into a neutral vacancy and a distant ion is often lower, and is estimated apart, where both were calculated. That adds the vacancy's formation energy to that of the added ion that is its cell's lowest in r²SCAN, with no interaction or barrier. Charge 0 wasn't searched, since all three traps of one electron that we tested gave it to the band in a larger cell. A formation energy has the Fermi level at the same method's conduction edge, counts F from ½F₂ and O from ½O₂ at rest, and has Kumagai and Oba's correction for a charge's images. A level (q/q′) is the Fermi level at which those charges' lowest forms tie. Unless they say otherwise, levels are counted from the same method's conduction edge in the perfect cell, with its atoms at rest, so a positive one is in the band. The valence edge is that cell's highest filled level, and a level under it means that the holes would rather be in the band. Two charges' forms may lie at different places, and what is calculated from both then includes the energy of that move. The edges are from a 2×2×2 mesh through Γ. Electrons that spread over more than a quarter of the atoms are the band's, and give no value. Atoms' charges and spins, lengths and harmonic wavenumbers are r²SCAN's, the last with all but the defect's own atoms held. A free energy adds the ideal gases, those atoms' modes and an O₂'s spin states, less the chosen O's three modes for each O of the film that those atoms include or replace, and no other change in the film's vibrations or edges. To see whether the glass itself had relaxed, each of r²SCAN's forms was undone and relaxed, which can miss a gain. A form one hop away wasn't, and may include one. It's the end of a hop that was recorded, and others may end lower. In, Ga and Zn count as bonded to O, F or N within 2.65, 2.35 and 2.5 Å, and to Cl within 0.35 more. Two anions are bonded within 2.1 Å, or 2.3 with Cl. A metal's count of O leaves out an added O₂. Its bond to O is broken or made if it passes that length by 0.15 Å on both sides. Coordinates are in Å from the middle of the defect's anions, or from the O that has most of a lone hole, as are a form's distances to the chosen site and to other forms. The film's change leaves out any atom that is added or taken out, with its bonds.", "film's_making": "The film is modelled by 7 cubic, periodic and stoichiometric cells of 156 atoms, with no surface and no hydrogen of their own. A learned potential cooled each from a melt, at 10 K/ps from 1,900 to 700 K, at no pressure. 1 more of this film's cells was dropped for beginning to crystallise. r²SCAN relaxed the cells to zero pressure, though a cube keeps a shear stress of about 1 GPa, and aged them: it put a vacancy (neutral, and +2) or a proton at each O, or a hydride beside each metal atom, relaxed, undid that and relaxed again, and kept any form that was over 0.04 eV lower with no O–O or metal–metal bond. A wider search can still find lower ones. A sputtered or ALD film isn't made so, and its structure may differ.", "known_errors": "At 30 sites of ten such defects in three compositions, r²SCAN's search was repeated with up to twice the starts and other random shakes. Of their 55 forms, 51 kept their energy within 0.05 eV. The other four differed by 0.3 to 0.5 eV (20 to 35% of r²SCAN's mean gap), two each way, so a search can miss a lower form. The two that fell were among the five traps beside F or Cl, so the level (+1/−1) may well be too high, there by 0.15 eV. In cells four times as large, relaxed again in r²SCAN at the lower cutoff and with no new search, 55 formation energies moved by 0.13 eV, and 39 levels by 0.12 (root mean squares; both about 9% of that gap). Those of charged added O, of two holes and of two trapped electrons moved by up to 0.5. At the same structures, 16 r²SCAN levels differed in VASP by 0.04 eV, and 47 formation energies by 0.08 (root mean squares; 3 and 6% of that gap). From each method's conduction edge, 27 two-electron levels of added O, and of N, F or Cl in an O's place, lay on average 0.60 eV higher in r²SCAN than in the RPA with G₀W₀'s edge, and 0.42 higher in HSE06 (20 and 14% of G₀W₀'s gap). DD-PBE0's and HISS's differed from the RPA's by 2 and 4% of it (root mean squares).", "lab_check": "No energy or level of this defect in an amorphous film was compared with a measurement, so those and their trends with composition are unchecked. In crystals, the enthalpies of making ZnF₂ and GaF₃ from their metals' oxides and F₂, with O₂ given off, were compared with measured ones, at 298 K and with r²SCAN's harmonic modes. HSE06's were 2.5% off (0.05 eV for each F; a root mean square), within our bar of 0.2 eV, r²SCAN's and DD-PBE0's 3%, and HISS's 6%. In crystalline In₂O₃ and ZnO, r²SCAN's search found no form that traps further electrons. That agrees with measured films of In₂O₃ and (Mg,Zn)O, in which F is a shallow donor, though most of their F gives no carrier. HSE06's gap of amorphous InGaZnO₄ is 21% under measured ones, and DD-PBE0's and HISS's are 8 to 9% over.", "cell": {"atoms": "In24 Zn48 O84", "side_Å": 12.61, "film's_density_g/cm³": 6.17}, "site": "cell 6, site 130 (Zn3), an O that was chosen at random, apart from its cell's others", "that_O_in_the_perfect_film": {"its_metals_(and_how_many_O_each_has)": "Zn at 1.86 Å (4 O), Zn at 1.90 Å (4 O), Zn at 1.90 Å (4 O)", "Bader_charge_e": -1.26, "electron's_potential_energy_over_the_mean_at_O_eV": 0.43, "atoms_within_3.5_Å_of_it_xyz": "O 0.00 0.00 0.00; Zn 1.03 1.49 0.43; Zn -0.49 -0.65 1.71; Zn 0.57 -1.68 -0.68; O -0.09 -2.59 1.05; Zn -1.34 -0.16 -2.45; O -1.57 1.62 -1.96; O 1.87 1.99 -1.31; Zn 0.08 2.51 -1.93; O -0.16 -1.75 -2.72; O -2.54 -1.41 -1.52; O 0.25 2.67 1.89; O 0.63 -0.20 3.24; O -2.35 -0.97 2.16"}, "cell's_gap_eV": {"r²SCAN": 1.11, "HSE06": 2.24, "DD-PBE0": 2.92, "HISS": 3.13, "HSE06, relaxed": 2.27}, "calculated_static_permittivity_in_the_correction": 14.1, "charges": [{"charge": "+1", "starting_structures": "23", "it_is": "a fluoride ion", "its_anions": [{"atom": "F", "its_metals_(and_how_many_O_each_has)": "Zn at 1.96 Å (3 O), Zn at 2.00 Å (3 O), Zn at 2.07 Å (3 O)", "Bader_charge_e": -0.78}], "from_the_chosen_site_Å": 0.29, "film's_change": {"furthest_move": "O by 0.41 Å"}, "atoms_within_3.5_Å_xyz": "F 0.00 0.00 0.00; Zn 0.76 1.79 0.28; Zn -0.70 -0.72 1.73; Zn 0.22 -1.87 -0.88; O -0.32 -2.49 0.88; O -1.72 1.54 -1.72; O 1.57 2.00 -1.44; Zn -1.65 -0.11 -2.62; O 0.42 -0.13 3.13; O -0.04 2.72 1.77; O -0.42 -1.71 -2.80; O 2.61 1.78 1.12; Zn -0.24 2.58 -2.13; O -2.58 -0.90 2.00; O 1.93 -2.40 -1.52", "its_own_atoms'_wavenumbers_cm⁻¹": [431, 299, 152], "formation_energy_eV": {"r²SCAN": -1.55, "HSE06": -1.37, "DD-PBE0": -1.07, "HISS": -1.09, "HSE06, relaxed": -1.33}, "of_which_the_images'_correction_in_r²SCAN_eV": 0.11, "to_add_for_a_free_energy_eV": {"against": "1 bar of F₂ and 0.2 bar of O₂", "100 °C": -0.07, "250 °C": -0.1, "400 °C": -0.13}}, {"charge": "−1", "starting_structures": "47, of which 28 shared their charge with a band, or had no bond to hold it", "it_is": "a fluoride ion, with two electrons trapped near it", "its_anions": [{"atom": "F", "its_metals_(and_how_many_O_each_has)": "Zn at 1.96 Å (3 O), Zn at 2.04 Å (3 O), Zn at 2.09 Å (2 O)", "Bader_charge_e": -0.79}], "trapped_electrons": {"of_the_highest_filled_level": "In with 4 O has 18% (and gains 0.67 e), Zn with 2 O has 17% (and gains 0.31 e)", "closest_of_those_metals": "In–Zn at 2.51 Å, against 3.26 in the perfect film"}, "from_the_chosen_site_Å": 0.43, "film's_change": {"furthest_move": "O by 1.80 Å", "move_over_0.5_Å": "2 O and 2 Zn", "bonds_broken": "1 In–O and 3 Zn–O", "bonds_made": "3 Zn–O"}, "atoms_within_3.5_Å_xyz": "F 0.00 0.00 0.00; Zn 0.79 1.80 -0.03; Zn 0.23 -1.75 -1.02; Zn -0.93 -0.15 1.87; O -0.50 -2.66 0.46; O -1.67 1.53 -1.94; O 1.58 1.89 -1.80; O 2.38 -1.21 1.76; O 0.11 2.99 1.31; Zn -1.65 -0.11 -2.87; O -2.77 -0.74 1.70; O 2.07 -2.14 -1.52; O 2.69 1.90 0.74; O -0.37 -1.68 -2.96; O -0.52 -1.69 2.93; Zn 0.98 -2.68 1.91", "its_own_atoms'_wavenumbers_cm⁻¹": [411, 267, 142], "trapped_electrons'_Kohn–Sham_level_from_the_conduction_edge_eV": {"r²SCAN": 0.03, "HSE06": -0.51, "DD-PBE0": -1.15, "HISS": -0.96, "HSE06, relaxed": -0.7}, "formation_energy_eV": {"r²SCAN": 1.23, "HSE06": 1.02, "DD-PBE0": 0.73, "HISS": 0.76, "HSE06, relaxed": 0.97}, "of_which_the_images'_correction_in_r²SCAN_eV": 0.05, "to_add_for_a_free_energy_eV": {"against": "1 bar of F₂ and 0.2 bar of O₂", "100 °C": -0.08}}], "between_the_charges'_forms_in_r²SCAN_Å": {"+1 and −1": 0.2}, "levels_from_the_conduction_edge_eV": {"(+1/−1)": {"r²SCAN": 1.39, "HSE06": 1.19, "DD-PBE0": 0.9, "HISS": 0.93, "HSE06, relaxed": 1.15}}, "stablest_of_these_charges_at_the_conduction_edge,_before_any_hop": {"r²SCAN": "+1", "HSE06": "+1", "DD-PBE0": "+1", "HISS": "+1", "HSE06, relaxed": "+1"}, "those_methods_agree_on_it": true, "formation_energy_of_this_site's_bare_vacancy,_before_any_settling_elsewhere,_by_charge_eV": {"+2": {"r²SCAN": 2.98, "HSE06": 3.23, "DD-PBE0": 3.85, "HISS": 4.32, "HSE06, relaxed": 3.28}, "0": {"r²SCAN": 2.98, "HSE06": 2.83, "DD-PBE0": 2.83, "HISS": 3.25, "HSE06, relaxed": 2.82}}, "energy_of_filling_it_from_½F₂,_with_electrons_at_the_conduction_edge_eV": {"from charge 0 to +1": {"r²SCAN": -4.53, "HSE06": -4.2, "DD-PBE0": -3.9, "HISS": -4.35, "HSE06, relaxed": -4.16}, "from charge +2 to +1": {"r²SCAN": -4.53, "HSE06": -4.6, "DD-PBE0": -4.92, "HISS": -5.41, "HSE06, relaxed": -4.61}}, "if_it_parts_into_that_vacancy_and_a_distant_ion": {"added_ions_compared_in_this_cell": 2, "formation_energy_of_the_lowest_at_−1_eV": {"r²SCAN": -3.33, "HSE06": -3.29, "DD-PBE0": -3.6, "HISS": -3.92, "HSE06, relaxed": -3.31}, "its_sum_with_the_neutral_vacancy's_eV": {"r²SCAN": -0.36, "HSE06": -0.46, "DD-PBE0": -0.77, "HISS": -0.67, "HSE06, relaxed": -0.49}, "that_sum_over_the_searched_form_at_−1_eV": {"r²SCAN": -1.59, "HSE06": -1.48, "DD-PBE0": -1.5, "HISS": -1.43, "HSE06, relaxed": -1.47}, "level_(+1/−1)_with_that_sum,_from_the_conduction_edge_eV": {"r²SCAN": 0.6, "HSE06": 0.45, "DD-PBE0": 0.15, "HISS": 0.21, "HSE06, relaxed": 0.42}}, "notes": ["At charge −1, in r²SCAN, the highest filled level lies over the conduction edge or within 0.3 eV of it, so in a larger cell the band may take its electrons.", "In r²SCAN, HSE06, DD-PBE0, HISS and relaxed HSE06 it's a shallow donor here, unless the ion can leave its site behind, and this form at −1 is at most metastable."], "note_on_the_runs": "A run of rough relaxations has up to four, with the time of all and the steps of the longest.", "run_times": ["rough r²SCAN relaxations of a search, in our DFT code, 31 runs (156 atoms): 70 to 1,665 s each on 4 vCPUs (AMD EPYC, Intel Xeon).", "relaxations with a learned potential, and not DFT (156 atoms): 5 s on one shared H100.", "r²SCAN relaxation and single point, in our DFT code, 2 runs (156 atoms): 219 to 282 s each on 8 vCPUs (AMD EPYC).", "single points in HSE06, DD-PBE0, HISS, with the search for lower states, in our DFT code, 2 runs (156 atoms): 38 to 49 s each on one H100.", "HSE06 relaxation and single point, in our DFT code, 2 runs (156 atoms): 22 to 23 s each on one H100.", "r²SCAN force constants by finite differences, in our DFT code, 3 runs (156 atoms): 175 to 716 s each on 8 vCPUs (AMD EPYC, Intel Xeon).", "the molecule F₂ in each method, with its modes, in our DFT code (2 atoms): 186 s on 8 vCPUs (AMD EPYC).", "the molecule O₂ in each method, in our DFT code (2 atoms): 65 s on one H200.", "r²SCAN relaxation and single point, in our DFT code (156 atoms): 10 s on one H200.", "single points in HSE06, DD-PBE0, HISS, with the search for lower states, in our DFT code (156 atoms): 33 s on one H200.", "HSE06 relaxation and single point, in our DFT code (156 atoms): 28 s on one H200.", "single points in r²SCAN, HSE06, DD-PBE0, HISS, with the search for lower states, in our DFT code (156 atoms): 98 s on one H200.", "single points in HSE06, with the search for lower states, in our DFT code (156 atoms): 31 s on one H200."]}